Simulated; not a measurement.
{"series": "Loss of Et from AlEtₙH₃₋ₙ as a radical, in the gas", "what_changes": "the number of Et ligands, n", "about": "These values are gathered from the members' own records, and the series may have further members that aren't given here. A pair of members is compared in the methods that have both. The methods disagree on it if two put it in opposite orders, each by more than any stated margin, and it's otherwise too close to tell if one is within that margin. Signs are counted likewise. A percentage is null where the mean size is within the margin. Agreement between methods doesn't show that they're right.", "quantities": [{"quantity": "the reaction's enthalpy at 298 K, in kJ/mol", "methods_and_checks": ["Single points, in Gaussian bases, on PBE0-D3(BJ) structures, with shared vibrational and spin–orbit terms. CCSD(T) is in a triple-zeta basis, with MP2's correction to quadruple zeta. A member may never have been made. The check that follows covers only the members that are marked as within it. On 36 measured main-group bond enthalpies (nearly all to H, halogens or alkyls, and none of them to Ga or In), ωB97M-V is off by a mean of 10 kJ/mol (3.1%), and passes the marks that were set beforehand."], "members": [{"member": "AlH2Et", "ωB97M-V": 327.7, "PBE0-D3(BJ)": 303.3, "r²SCAN-D4": 290.0, "ωB97M(2)": 325.3, "CCSD(T)": 318.7}, {"member": "AlHEt2", "ωB97M-V": 327.9, "PBE0-D3(BJ)": 302.2, "r²SCAN-D4": 289.5, "ωB97M(2)": 325.2, "CCSD(T)": 319.2}, {"member": "AlEt3", "ωB97M-V": 328.9, "PBE0-D3(BJ)": 302.2, "r²SCAN-D4": 290.0, "ωB97M(2)": 325.6, "CCSD(T)": 320.1}], "agreement": {"margin": 4.0, "all methods": {"on_each_member's_sign": {"agree": 3, "disagree": 0}, "on_each_pair's_order": {"agree": 0, "disagree": 0, "too_close_to_tell": 3}}, "PBE0-D3(BJ) against ωB97M-V": {"on_each_member's_sign": {"agree": 3, "disagree": 0}, "on_each_pair's_order": {"agree": 0, "disagree": 0, "too_close_to_tell": 3}, "mean_difference": -25.6, "mean_absolute_difference_as_percent_of_the_mean_size": 7.8, "mean_absolute_difference_in_changes_between_members_as_percent_of_their_mean_size": null}, "r²SCAN-D4 against ωB97M-V": {"on_each_member's_sign": {"agree": 3, "disagree": 0}, "on_each_pair's_order": {"agree": 0, "disagree": 0, "too_close_to_tell": 3}, "mean_difference": -38.3, "mean_absolute_difference_as_percent_of_the_mean_size": 11.7, "mean_absolute_difference_in_changes_between_members_as_percent_of_their_mean_size": null}, "ωB97M(2) against ωB97M-V": {"on_each_member's_sign": {"agree": 3, "disagree": 0}, "on_each_pair's_order": {"agree": 0, "disagree": 0, "too_close_to_tell": 3}, "mean_difference": -2.8, "mean_absolute_difference_as_percent_of_the_mean_size": 0.9, "mean_absolute_difference_in_changes_between_members_as_percent_of_their_mean_size": null}, "CCSD(T) against ωB97M-V": {"on_each_member's_sign": {"agree": 3, "disagree": 0}, "on_each_pair's_order": {"agree": 0, "disagree": 0, "too_close_to_tell": 3}, "mean_difference": -8.83, "mean_absolute_difference_as_percent_of_the_mean_size": 2.7, "mean_absolute_difference_in_changes_between_members_as_percent_of_their_mean_size": null}}}, {"quantity": "the length of the bond that breaks, in Å", "methods_and_checks": ["Relaxed in PBE0-D3(BJ), in the DFT code. On 33 measured gas-phase bond lengths, PBE0-D3(BJ) is off by a mean of 0.009 Å (0.5%), and passes the marks that were set beforehand."], "members": [{"member": "AlH2Et", "PBE0-D3(BJ)": 1.957}, {"member": "AlHEt2", "PBE0-D3(BJ)": 1.962}, {"member": "AlEt3", "PBE0-D3(BJ)": 1.967}]}]}